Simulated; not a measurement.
{"formula": "Co2MnGe", "space_group": "Fm-3m", "property": "relaxed structure and ground state", "method": {"name": "PBEsol", "program": "dft", "in_general": "The crystal is relaxed with density functional theory in a plane-wave PAW code, using PBEsol, a GGA functional, with spin. DFT starts from a learned potential's guess (PET-MAD or PET-OMat) where that lies near the starting structure, and from the starting structure too where the guess goes far. A few collinear magnetic orders are tried wherever a moment survives, and the relaxation keeps the starting symmetry unless such an order lowers it. All this is at 0 K, for perfectly ordered crystals, without zero-point energy, spin–orbit coupling, a Hubbard U or long-range dispersion forces."}, "structure": {"cell": {"a": 5.653}, "sites": [["Co", "8c", 0.25, 0.25, 0.25], ["Mn", "4a", 0, 0, 0], ["Ge", "4b", 0.5, 0.5, 0.5]], "relaxed_in": "PBEsol", "starting_structure": "a calculated one from the Materials Project", "before_relaxation": {"space_group": "Fm-3m", "cell": {"a": 5.686}, "sites": [["Co", "8c", 0.25, 0.25, 0.25], ["Mn", "4a", 0, 0, 0], ["Ge", "4b", 0.5, 0.5, 0.5]]}}, "values": {"volume_Å3_per_atom": 11.29, "density_g_per_cm3": 9.02, "formation_energy_eV_per_atom": -0.246, "band_gap_eV": 0.0, "magnetic_order": "ferromagnetic", "net_spin_moment_μB_per_formula_unit": 5.0, "largest_atomic_spin_moment_μB": 2.91}, "notes_on_the_results": {"notes": ["Relaxed Co₂MnGe: space group Fm-3m, 4 atoms in the primitive cell, 11.29 Å³ per atom, 9.02 g/cm³", "Neighbours: Co has 4 Ge at 2.45 Å, 4 Mn at 2.45 Å and 6 Co at 2.83 Å. Mn has 8 Co at 2.45 Å and 6 Ge at 2.83 Å. Ge has 8 Co at 2.45 Å and 6 Mn at 2.83 Å. The shortest Mn–Mn distance is 4.00 Å and Ge–Ge 4.00 Å.", "Formation energy: −0.246 eV per atom, from ferromagnetic hcp Co (space group P6_3/mmc), α-Mn (space group I-43m, taken as ferrimagnetic, unlike the real metal) and Ge (space group Fd-3m).", "Magnetism: ferromagnetic, with a net moment of 5.00 μB per formula unit (μ₀M = 1.290 T). The moments within atomic spheres, whose radii are about 0.4 of each atom's shortest bond and so grow with it, are Co 1.04, Mn 2.91 μB.", "This is the lowest state found from nine collinear starts. On the structure relaxed from parallel spins, rougher runs with fewer k-points give the states these energies in meV per Co or Mn atom, by the share of pairs that are opposed: parallel, 0; 1/4 of Co–Mn at 2.45 Å, 1/3 of Co–Co at 2.83 Å and half of Mn–Mn at 4.00 Å (0.8 μB on Co), +108; 1/4 of Co–Mn at 2.45 Å, half of Co–Co at 2.83 Å and half of Mn–Mn at 4.00 Å (0.6 μB on Co), +129. With each relaxed and with the full k-points, the best other state of this shape lies 126 meV per Co or Mn atom higher. One opposed order ends in a cell of another shape, which differs from this one by a strain of up to 15%, and lies 71 meV per Co or Mn atom above this state. That isn't a coupling of the spins, and isn't counted as one. An order that turns over less often, as with two layers up and two down, or unevenly, as with one spin in four, lies closer to parallel spins, at +108 meV per Co or Mn atom in the rougher runs, but isn't counted as the best other state. The list leaves out further states, from +132 up.", "Band gap (PBEsol): none, so it is a metal. The density of states at the Fermi level, averaged over about 0.1 eV, is 0.31 per eV per atom. Its spin polarisation is 100%, in favour of the majority spin. It is a half-metal: the minority spin has a gap of 0.51 eV, with the Fermi level 0.13 eV above the gap's lower edge."]}, "run_times": {"this_calculation": ["PBEsol single point, 9 runs: from 3 s (4 atoms, 9×9×9 k-mesh, light settings) to 45 s (8 atoms, 968 k-points, spin-polarised) on 4 vCPUs, summing to 2.8 min.", "PBEsol relaxation, 4 runs (spin-polarised): from 4 s (4 atoms, 9×9×9 k-mesh, 6 steps) to 97 s (8 atoms, 400 k-points, 10 steps) on 4 vCPUs, summing to 2.5 min.", "PBEsol relaxation (8 atoms, 500 k-points, spin-polarised, 5 steps): 10 s on 16 vCPUs (AMD EPYC).", "PBEsol single point, 3 runs (spin-polarised, light settings): from 10 s (4 atoms, 9×9×9 k-mesh) to 61 s (8 atoms, 512 k-points) on 4 vCPUs, summing to 87 s.", "PBEsol single point (16 atoms, 256 k-points, spin-polarised, light settings): 13 s on 16 vCPUs (AMD EPYC).", "PBEsol single point with band energies, 2 runs (4 atoms, 17×17×17 k-mesh, spin-polarised): 19 s (bands at 11 k-points) and 28 s (bands at 177 k-points) on 4 vCPUs (Intel Xeon).", "Together these used 36 vCPU-minutes."]}}